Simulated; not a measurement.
{"formula": "Hg2PdF4", "space_group": "Immm", "property": "refractive index and optical absorption", "method": {"name": "r²SCAN+rVV10 by independent particles, moved to HSE06's gap, without excitons, local fields, phonons or spin–orbit coupling", "program": "dft", "known_error": "In our tests on 54 crystals with direct gaps over 1.2 eV, it missed the refractive index measured below the gap by 3% on average, while Abbe numbers were about a quarter too high, and absorption near the edge was often only half the measured."}, "notes": ["Local fields would lower the index and the absorption most for light polarised perpendicular to its chains. If p, d or f levels of Hg form a band edge, spin–orbit coupling mixes them, which can shrink the spread between polarisations.", "If this gap lies between the filled and the empty d levels of Pd, excitations within that shell can absorb light far below it.", "The onsets share the error of HSE06's gap. We have no test on such crystals, and in our tests on nine compounds of Pd, Pt or Ir without moments, none an oxide, fluoride or chloride, HSE06 missed the measured gap by 0.3 eV on average, either way.", "Coordinates of k are in the reciprocal axes of the conventional cell.", "The remaining notes are on the crystal's structure and ground state.", "In our tests on compounds of Rh, Ir, Pd, Pt or Au with oxygen or a halogen, the gap in r²SCAN+rVV10 was typically 30 to 50% narrower than HSE06's, which may itself be too wide."], "values": {"refractive_index_at_long_wavelengths": 1.99, "electronic_permittivity": 3.97, "refractive_index_at_589_nm": 2.09, "refractive_index_at_589_nm_by_polarisation": {"along a": 1.85, "along b": 1.95, "along c": 2.43}, "birefringence_at_long_wavelengths": 0.445, "birefringence_at_589_nm": 0.573, "abbe_number": 11, "onset_of_direct_absorption_at_1_per_μm_eV": 2.98, "onset_above_band_gap_eV": 0.09, "onset_of_direct_absorption_at_10_per_μm_eV": 3.34, "direct_absorption_at_589_nm_per_μm": 0, "efficiency_of_an_ideal_solar_cell_0.5_μm_thick_by_direct_absorption_percent": 4.7}, "structure": {"cell": {"a": 4.505, "b": 5.653, "c": 9.465}, "sites": [["Hg", "4i", 0, 0, 0.3658], ["Pd", "2a", 0, 0, 0], ["F", "8l", 0, 0.2289, 0.1567]], "relaxed_in": "r²SCAN+rVV10", "starting_structure": "a calculated one, made by putting other elements into a structure from the Materials Project or the Crystallography Open Database and relaxing it with the learned potential PET-OMat"}, "ground_state": {"method": "r²SCAN+rVV10", "program": "dft", "energy_above_hull_meV_per_atom": 74, "magnetic_order": "none"}, "notes_on_the_results": {"notes": ["Every transition is moved up by 1.05 eV, which makes the least direct gap 2.98 eV, as in HSE06. The band gap in HSE06 is 2.89 eV, and without phonons nothing is absorbed between the two.", "The transition across r²SCAN+rVV10's least direct gap, at a point near k = (0, 0.11, 1), is allowed: its Kane energy 2|p|²/m is 1.09 eV, as a mean over polarisations (0.00 along a, 0.00 along b and 3.3 along c).", "Some polarisation reaches 1 per μm at 2.98 eV, and at 3.24 eV all of them do, a spread of 0.26 eV. By axis, it is first reached at 3.24 eV along a, 3.18 eV along b and 2.98 eV along c.", "Up to 10 eV, the mean ε₂, smoothed by 0.1 eV, has peaks of 1.7 at 3.4 eV, 4.2 at 4.9 eV and 6.8 at 6.9 eV.", "Sunlight (AM1.5G) offers 2.5 mA/cm² above the band gap of 2.89 eV, of which a film 500 nm thick on a mirror, with no reflection at its front, absorbs 2.0 by direct transitions. With only the radiative loss of a perfect absorber with that gap, a film's efficiency would be 4.7%."]}, "run_times": {"this_property": ["HSE06 single point with band energies (7 atoms, 75 k-points, bands at 8 k-points): 12 s on 16 vCPUs (Intel Xeon).", "r²SCAN+rVV10 single point with independent-particle optics (7 atoms, 135 k-points, 73 bands, k·p interpolation between the k-points): 45 s on 4 vCPUs (Intel Xeon).", "r²SCAN+rVV10 single point with independent-particle optics (7 atoms, 135 k-points, 1 k-point for the optics, 17 empty bands): 17 s on 4 vCPUs (Intel Xeon).", "Together these used 7.3 vCPU-minutes."]}}